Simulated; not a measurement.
{"formula": "La3YO6", "space_group": "Ia-3", "property": "core-level binding energy in X-ray photoemission", "of": {"line": "La 3d5/2"}, "method": {"name": "HSE06 without the valence electrons' spin–orbit coupling, with a core electron taken out of one atom in a supercell of 40 atoms, and the valence electrons relaxed (ΔSCF)", "program": "dft", "known_error": "In our tests without moments, this calculation in HSE06 put 15 measured lines of elements past Ti too low by 0.4 to 2.8 eV, so only differences between one element's crystals should be set against measurements."}, "notes": ["The hole leaves the supercell charged. The DFT code adds 0.59 eV for its periodic images, with the electrons' permittivity of 4.0 that it gives in r²SCAN.", "Counted from the valence band's top, an energy tells as much of that top as of the atom's charge, and a spectrum that is counted from the Fermi level would lie higher.", "A real line of La is often split, since a hole can change the filling of the f shell or couple to it, and this gives only one energy for it.", "The energies are the calculation's own, with no measured line to set their scale. In the supercell, the DFT code's search for a lower state of the electrons was off. Satellites, vibrations and surfaces are left out.", "The remaining notes are on the crystal's structure and ground state.", "The gap in r²SCAN is typically 20 to 30% too narrow, by our tests."], "values": {"binding_energy_from_the_valence_band_top_eV": 826.69, "counted_from": "the valence band's top"}, "structure": {"cell": {"a": 11.192}, "sites": [["La", "24d", 0.2815, 0, 0.25], ["Y", "8a", 0, 0, 0], ["O", "48e", 0.0954, 0.1343, 0.6266]], "relaxed_in": "r²SCAN", "starting_structure": "an ordered model of a disordered alloy, made by putting other elements into a structure from the Materials Project or the Crystallography Open Database and relaxing it with the learned potential PET-OMat"}, "ground_state": {"method": "r²SCAN", "program": "dft", "energy_above_hull_meV_per_atom": 23, "magnetic_order": "none"}, "notes_on_the_results": {"notes": ["The same calculation in plain r²SCAN gives 829.12 eV. Part of that difference is the core's own, and alike in all of the element's crystals.", "The remaining notes are on the crystal's structure and ground state.", "Another structure of this formula, one built by analogy in space group R-3, lies 20 meV per atom below the crystal."]}, "run_times": {"this_property": ["HSE06 single point (40 atoms, 2×2×2 k-mesh): 27 s on 16 vCPUs (AMD EPYC).", "r²SCAN DFPT permittivity and Born charges with their ground state (40 atoms, 3×3×3 k-mesh, further k-points of its own for the field's response): 48 s on 16 vCPUs (AMD EPYC).", "pydefect, image-charge correction: 2 s on 4 vCPUs (Intel Xeon).", "HSE06 ΔSCF core-level binding energy from a ground state and a spin-polarised core-hole run (40 atoms, 2×2×2 k-mesh): 27 min on 16 vCPUs (AMD EPYC).", "r²SCAN single point (40 atoms, 2×2×2 k-mesh): 13 s on 4 vCPUs (AMD EPYC).", "r²SCAN ΔSCF core-level binding energy from a ground state and a spin-polarised core-hole run (40 atoms, 2×2×2 k-mesh): 50 s on 16 vCPUs (AMD EPYC).", "Together these used 7.7 vCPU-hours."]}}